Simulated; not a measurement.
{"formula": "CuIr5S8", "space_group": "F-43m", "property": "band gap", "method": {"name": "HSE06, without phonons or spin–orbit coupling", "program": "dft", "known_error": "In our tests HSE06 and r²SCAN disagreed on which magnets are half-metals, as on Co₂MnSi and Co₂FeSi, and we have no test of one spin's gap against measurement."}, "notes": ["HSE06 exaggerates a metal's splitting of the spins, and can make a half-metal of one that really has no such gap, or no moments.", "The calculation keeps the crystal's symmetry, so it could miss a gap that needs orbitals or charges to order, or atoms to pair.", "Spin–orbit coupling, which is left out, can open a gap in a partly filled 4d or 5d shell.", "An atomic sphere holds only a third to three quarters of a 4d or 5d ion's spin.", "The remaining notes are on the crystal's structure and ground state.", "The magnetic orders were compared without spin–orbit coupling, which is strong on Ir, and can change which is lowest.", "r²SCAN can give a metal moments that are too large, or that the real one lacks, and can choose the wrong order."], "caution": "The crystal's structure or ground state is in some doubt; see the notes after the results.", "structure": {"cell": {"a": 9.861}, "sites": [["Cu", "4a", 0, 0, 0], ["Ir", "4c", 0.25, 0.25, 0.25], ["Ir", "16e", 0.6262, 0.6262, 0.6262], ["S", "16e", 0.3852, 0.3852, 0.3852], ["S", "16e", 0.8653, 0.8653, 0.8653]], "relaxed_in": "r²SCAN", "starting_structure": "a calculated one from the Alexandria database"}, "values": {"band_gap_eV": 0.0, "gap_of_one_spin_eV": 0.9, "sizes_of_the_largest_moments_within_atomic_spheres_μB": {"Ir": 0.89}}, "ground_state": {"method": "r²SCAN", "program": "dft", "energy_above_hull_meV_per_atom": 77, "band_gap_eV": 0.0, "band_gap_with_spin_orbit_eV": 0.0, "magnetic_order": "ferromagnetic"}, "notes_on_the_results": {"notes": ["It is a half-metal in HSE06: the minority spin has a gap of 0.90 eV, with the Fermi level about 0.3 eV above the gap's lower edge.", "In r²SCAN it is a half-metal too.", "The remaining notes are on the crystal's structure and ground state.", "The Ir ions lie on a symmetry axis and, by a rough count from the net moment, may have their d level partly filled. Uniform strains that split it led to no clearly lower state, but no run started from a Jahn–Teller distortion that alternates from ion to ion. So r²SCAN could have missed a gap that needs such a distortion, or an order of the orbitals or charges."]}, "run_times": {"this_property": ["HSE06 single point with band energies, 2 runs (14 atoms, 4×4×4 k-mesh, bands at 4 k-points, spin-polarised): 89 s each on 16 vCPUs (Intel Xeon).", "PBEsol+U single point, 4 runs (14 atoms, 16 k-points, spin-polarised): 8 to 10 s each on 4 vCPUs (Intel Xeon), summing to 37 s.", "PBEsol+U search for the lowest filling of the orbitals (14 atoms, 16 k-points, spin-polarised, light settings): 9 s on 4 vCPUs (Intel Xeon).", "Together these used 51 vCPU-minutes."]}}